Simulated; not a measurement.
{"formula": "Sc2Pd9Au", "space_group": "P4/mmm", "property": "plasma frequency and Fermi velocity", "method": {"name": "r²SCAN", "program": "The DFT code and BoltzTraP2 26.3.1", "known_error": "In our tests on 28 metals, its plasma frequencies missed the measured ones by 13% in the median and were mostly too high, most of all in the magnets Fe and FeSn, at 1.7 and 2.6 times the measured."}, "notes": ["BoltzTraP2 interpolated the bands from 12716 irreducible k-points. The sums over the Fermi surface are at 300 K, without spin–orbit coupling. The plasma frequency is Drude's, unscreened. All electrons are taken to have one mean free path λ, which isn't calculated. Correlations that make electrons heavier are left out."], "structure": {"cell": {"a": 3.956, "c": 12.002}, "sites": [["Sc", "2g", 0, 0, 0.3316], ["Pd", "1c", 0.5, 0.5, 0], ["Pd", "2e", 0, 0.5, 0.5], ["Pd", "2h", 0.5, 0.5, 0.3354], ["Pd", "4i", 0, 0.5, 0.1693], ["Au", "1a", 0, 0, 0]], "relaxed_in": "r²SCAN", "starting_structure": "a calculated one from the Alexandria database"}, "values": {"plasma_frequency_eV": 3.58, "rms_fermi_velocity_1e5_m_per_s": 2.86, "resistivity_times_mean_free_path_1e-16_ohm_m2": 13.8, "lowest_plasma_frequency_eV": 2.84, "highest_plasma_frequency_eV": 3.9, "resistivity_times_mean_free_path_along_best_axis_1e-16_ohm_m2": 12.3, "resistivity_times_mean_free_path_along_worst_axis_1e-16_ohm_m2": 18.2}, "ground_state": {"method": "r²SCAN", "program": "dft", "energy_above_hull_meV_per_atom": 18, "magnetic_order": "none"}, "notes_on_the_results": {"notes": ["The plasma frequency is 3.90 eV in the ab plane and 2.84 along c, with a root mean square of 3.58. On their own k-mesh, these sums have 0.94 states per eV and atom at the Fermi level.", "The resistivity times λ is 12.3 × 10⁻¹⁶ Ω m² in the ab plane and 18.2 along c, with a harmonic mean of 13.8."]}, "run_times": {"this_property": ["r²SCAN single point with band energies (12 atoms, 256 k-points, bands at 56 k-points): 23 s on 4 vCPUs (AMD EPYC).", "r²SCAN single point with band energies, 35 runs (12 atoms, 256 k-points): from 11 s (bands at 126 k-points) to 42 s (bands at 768 k-points) on 16 vCPUs, summing to 15 min.", "BoltzTraP2, band interpolation and Boltzmann transport, 5 runs (12 atoms, 10 bands): from 6 s (126 irreducible k-points) to 39 s (1,791 irreducible k-points) on 4 vCPUs (AMD EPYC), summing to 73 s.", "BoltzTraP2, band interpolation and Boltzmann transport, 2 runs (12 atoms, 10 bands): 99 s (4,608 irreducible k-points) and 13 min (12,716 irreducible k-points) on 32 vCPUs (Intel Xeon).", "Together these used 12 vCPU-hours."]}}